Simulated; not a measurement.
{"formula": "Na2DyHoTe4", "space_group": "P2/m", "property": "band gap", "method": {"name": "HSE06, without phonons or spin–orbit coupling, but for the values that name the coupling", "program": "our DFT code", "known_error": "In our tests on six semiconductors with 4f electrons in the core, HSE06's gap was narrower than the measured one, mostly an edge of absorption, by 0.35 eV on average and by up to 0.6."}, "notes": ["Real 4f levels can lie within the gap, and absorb light below it.", "Coordinates of k are in the reciprocal axes of the conventional cell.", "The remaining notes are on the crystal's structure and ground state.", "Dy and Ho are calculated as trivalent, with their 4f electrons held in the core, so those moments and levels are left out. Their PAW files are pslibrary's, regenerated with an added f projector that was set by agreement with VASP.", "The ground state's values with spin–orbit coupling are our DFT code's without it, plus the changes that VASP finds in r²SCAN, since our DFT code can't add it with our PAW files that hold 4f electrons in the core."], "caution": "The crystal's structure or ground state is in some doubt; see the notes after the results.", "structure": {"cell": {"a": 7.58, "b": 4.381, "c": 7.842, "beta": 108.81}, "sites": [["Na", "1a", 0, 0, 0], ["Na", "1e", 0.5, 0.5, 0], ["Dy", "1f", 0, 0.5, 0.5], ["Ho", "1g", 0.5, 0, 0.5], ["Te", "2m", 0.2458, 0, 0.7349], ["Te", "2n", 0.2562, 0.5, 0.2656]], "relaxed_in": "r²SCAN+rVV10", "starting_structure": "a calculated one from the Alexandria database"}, "values": {"band_gap_eV": 1.78, "gap_type": "direct", "valence_top_at": "Γ", "conduction_bottom_at": "Γ", "least_direct_gap_eV": 1.78, "band_gap_with_spin_orbit_eV": 1.47, "least_direct_gap_with_spin_orbit_eV": 1.47}, "ground_state": {"method": "r²SCAN+rVV10", "program": "our DFT code", "energy_above_hull_meV_per_atom": 0, "band_gap_eV": 1.44, "band_gap_with_spin_orbit_eV": 1.13, "magnetic_order_without_4f_moments": "none"}, "notes_on_the_results": {"notes": ["The conduction bands are as low at the zone-boundary point k = (0.5, 0.5, −0.5), to within 0.01 eV.", "The gap with spin–orbit coupling is HSE06's, less the 0.31 eV that the coupling takes from the gap in VASP's r²SCAN on this structure. That is only an estimate, and may be too wide, since VASP's band edges weren't searched for. The least direct gap with it is estimated in the same way. The coupling can't be added in our DFT code, since our PAW files with 4f electrons in the core are only scalar-relativistic.", "The remaining notes are on the crystal's structure and ground state.", "The ground state's band edges weren't searched for again with spin–orbit coupling, so its gap with that may be too wide."]}, "run_times": {"this_property": ["Our DFT code, HSE06 single point with band energies (8 atoms, 54 k-points, bands at 3 k-points): 2.5 min on 16 vCPUs (Intel Xeon)."]}}